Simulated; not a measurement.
{"formula": "HgRh2Se4", "space_group": "Fd-3m", "property": "point defect", "of": {"defect": "Se on Hg's site"}, "method": {"name": "DD-RSH-CAM supercell at one k-point, with the atoms held where r²SCAN left them after a search in PBEsol, and corrected for its size", "program": "VASP 6.6.1, with our DFT code for the band gap and the permittivities, and pydefect 0.10.1 for the correction"}, "notes": ["Charges from +4 to 0 were calculated, in a supercell of 56 atoms whose images lie 10.7 Å apart. There, at one mean-value k-point, away from Γ, VASP relaxed 18 defect structures with PBEsol, and then, with r²SCAN, the best at each charge that the defect held. A relaxation stops, often at its first step in the second functional, once it is predicted to gain under 4 meV more in the first or 8 meV in the second, and that gain is counted. One that runs out of steps may have up to 50 meV left. The size correction (after Kumagai and Oba) uses a static permittivity of 19.0, from our DFT code's perturbation theory with r²SCAN. That functional gives this crystal a direct gap of only 0.50 eV, so the permittivity is a rough one, from a coarse k-mesh that avoids the points of high symmetry.", "Only the nearest neighbours are listed, so longer bonds may be left out."], "caution": "Some of these results are doubtful; see the notes after them.", "structure": {"origin_choice": 2, "cell": {"a": 10.717}, "sites": [["Hg", "8a", 0.125, 0.125, 0.125], ["Rh", "16d", 0.5, 0.5, 0.5], ["Se", "32e", 0.268, 0.268, 0.268]], "relaxed_in": "r²SCAN", "starting_structure": "a calculated one, made by putting other elements into a structure from the Materials Project or the Crystallography Open Database and relaxing it with the learned potential PET-OMat"}, "values": {"host_band_gap_eV": 0.93, "stable_charges": [0], "further_charges_may_be_stable": true, "transition_levels": []}, "ground_state": {"method": "r²SCAN", "program": "our DFT code", "energy_above_hull_meV_per_atom": 2, "magnetic_order": "none"}, "notes_on_the_results": {"notes": ["Those differ slightly, which adds to the error of any difference between the runs, and can by itself fail a check.", "VASP then ran DD-RSH-CAM on two of the defect's structures and on the perfect cell, with the atoms held. Those are the states that were stable in r²SCAN or might become so, and the hybrid hasn't tested any other charge. The valence-band top is the perfect cell's highest level, moved by r²SCAN's step from its k-point to the true top, and the gap of 0.9 eV is DD-RSH-CAM's by our DFT code. These values leave out spin–orbit coupling, which narrows the ground state's gap by 0.09 eV. DD-RSH-CAM's share of exact exchange falls from 100% at short range to 6% at long range, which is the inverse of the crystal's electronic permittivity, and is half way between at 0.4 Å. Where a band edge is made of d levels whose shell isn't full, DD-RSH-CAM's gap can be far too wide: by 1 to 3 eV in the monoxides from MnO to NiO (Liu et al., 2020, J. Phys.: Condens. Matter 32, 015502). In our tests it is 0.7 eV too wide in TiO₂, whose shell is empty, and in LiCoO₂, whose cobalt has no moment, it is 6.5 eV where HSE06 gives 4.2.", "The defect is neutral at every Fermi level, with no level found in the gap. No positive state was found to be stable in the gap (though the crossing (+2/0) lies only 0.09 eV inside the valence band). No negative state was found to be stable in the gap.", "Counting from the valence-band top, the study from r²SCAN's energies, in HSE06's gap of 1.0 eV, has (+2/0) unsettled at 0.11 eV.", "At a charge of 0, it has 3 Se at 2.55 Å, where Hg had 4 Se at 2.65 Å (of which 1 Se is now 3.42 Å away), and lies 0.8 Å off the site.", "No run was made at a negative charge, since the search stops where PBEsol shows no level of the defect's own for more electrons, so such a state isn't ruled out. Not every starting structure settled in the search for a distortion that traps an electron at a charge of +2, so a lower state at a charge of +1 may have been missed.", "The remaining notes are on the crystal's structure and ground state.", "In r²SCAN, a gap as narrow as this crystal's is often half the real one, or less."], "on_the_method": {"known_error": "This sort of defect wasn't checked systematically, but donors' levels deeper than 0.1 eV were 0.4 eV from measured ones on average, and anion vacancies' 0.2 eV."}}, "run_times": {"this_property": ["Our DFT code, r²SCAN DFPT permittivity and Born charges with their ground state (14 atoms, 5×5×5 k-mesh, 7×7×7 k-mesh for the density and further k-points of its own for the field's response): 64 s on 16 vCPUs (Intel Xeon).", "Our DFT code, RPA@r²SCAN dielectric matrix at one q-point with its ground state (14 atoms, 1 k-point, 1,284 empty bands, 150 eV screening cutoff): 27 s on 16 vCPUs (Intel Xeon).", "Our DFT code, DD-RSH-CAM single point, 2 runs (14 atoms, 4×4×4 k-mesh): 59 to 71 s each on 16 vCPUs.", "Our DFT code, DD-RSH-CAM's screened stand-in single point with band energies (14 atoms, 4×4×4 k-mesh, bands at 2 k-points): 65 s on 16 vCPUs (AMD EPYC).", "Our DFT code, r²SCAN single point (14 atoms, 3×3×3 k-mesh): 9 s on 4 vCPUs (Intel Xeon).", "Our DFT code, HSE06 single point with band energies (14 atoms, 4×4×4 k-mesh, bands at 2 k-points): 2.0 min on 16 vCPUs (Intel Xeon).", "Our DFT code, HSE06 single point (14 atoms, 4×4×4 k-mesh): 22 s on 16 vCPUs (AMD EPYC).", "Our DFT code, r²SCAN single point with band energies (14 atoms, 4×4×4 k-mesh, bands at 4 k-points): 17 s on 4 vCPUs (Intel Xeon).", "Our DFT code, r²SCAN DFPT permittivity and Born charges with their ground state (14 atoms, 3×3×3 k-mesh): 8.6 min on 4 vCPUs (Intel Xeon).", "Our DFT code, r²SCAN DFPT Γ-point phonons with their ground state (14 atoms, 3×3×3 k-mesh): 14 min on 16 vCPUs (Intel Xeon).", "pydefect, finite-size charge corrections, 15 runs: 2 to 4 s each on 4 vCPUs, summing to 40 s.", "Its runs, timed or not, include those on the perfect crystal, and the semilocal search for the defect's structures."]}}